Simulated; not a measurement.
{"formula": "TiCrRuAl", "space_group": "F-43m", "property": "refractive index and optical absorption", "method": {"name": "r²SCAN by independent particles, moved to HSE06's gap, without excitons, local fields, phonons or spin–orbit coupling", "program": "dft", "known_error": "We have no test on magnets, and in our tests on 54 other crystals with direct gaps over 1.2 eV, it missed the refractive index measured below the gap by 3% on average."}, "notes": ["In a magnet one shift for all transitions is crude, and those within an ion's own shell, which colour many such crystals, are missing.", "HSE06 can open a false gap in a magnetic chalcogenide, pnictide or intermetallic compound of V, Cr, Fe, Co or Ni that is really a metal, or make a real gap far too wide: in one of our tests three times the measured one.", "The onsets share the error of HSE06's gap. In our tests on 44 magnetic insulators of 3d metals, HSE06 missed the measured gap, mostly an edge of absorption, by 0.7 eV on average, and was usually too wide.", "The remaining notes are on the crystal's structure and ground state.", "r²SCAN can choose the wrong magnetic order, or give one to a crystal that really has none."], "caution": "Some of these results are doubtful; see the notes after them.", "structure": {"cell": {"a": 6.101}, "sites": [["Ti", "4a", 0, 0, 0], ["Cr", "4c", 0.25, 0.25, 0.25], ["Ru", "4d", 0.75, 0.75, 0.75], ["Al", "4b", 0.5, 0.5, 0.5]], "relaxed_in": "r²SCAN", "starting_structure": "a calculated one from the Open Quantum Materials Database"}, "values": {"refractive_index_at_long_wavelengths": 5.14, "electronic_permittivity": 26.4, "refractive_index_at_589_nm": 4.98, "abbe_number": null, "onset_of_direct_absorption_at_1_per_μm_eV": 0.69, "onset_above_band_gap_eV": 0.03, "onset_of_direct_absorption_at_10_per_μm_eV": 1.38, "direct_absorption_at_589_nm_per_μm": 64, "efficiency_of_an_ideal_solar_cell_0.5_μm_thick_by_direct_absorption_percent": 21.5}, "ground_state": {"method": "r²SCAN", "program": "dft", "energy_above_hull_meV_per_atom": 0, "magnetic_order": "ferromagnetic"}, "notes_on_the_results": {"notes": ["Every transition is moved up by 0.29 eV, which makes the least direct gap 0.69 eV, as in HSE06. The band gap in HSE06 is 0.66 eV, and without a phonon or the flip of a spin nothing is absorbed between the two.", "The transition across r²SCAN's least direct gap, at Γ, is allowed: its Kane energy 2|p|²/m is 2.07 eV, as a mean over polarisations. Several states lie at each end, and the Kane energy is summed over those at one end.", "Up to 8 eV, the mean ε₂, smoothed by 0.1 eV, has peaks of 35 at 1.9 eV and 30 at 3.3 eV.", "Light of 589 nm lies above the direct gap, so the index there is the real part of a complex one, which we haven't tested and which can change fast with the wavelength. The index doesn't rise from 656 nm to 486, where it is 6.19 and 3.80, so it has no Abbe number.", "Sunlight (AM1.5G) offers 61.1 mA/cm² above the band gap of 0.66 eV, of which a film 500 nm thick on a mirror, with no reflection at its front, absorbs 60.0. With only the radiative loss of a perfect absorber with that gap, a film's efficiency would be 21.5%.", "The remaining notes are on the crystal's structure and ground state.", "Calculated moments can open a gap as narrow as this crystal's in one that is really a metal, as r²SCAN's do in TaSe₂, though a real gap may also be wider."]}, "run_times": {"this_property": ["HSE06 single point with band energies, 2 runs (4 atoms, 5×5×5 k-mesh, spin-polarised): 13 s (bands at 4 k-points) and 13 s (bands at 2 k-points) on 16 vCPUs (AMD EPYC).", "HSE06 single point (4 atoms, 5×5×5 k-mesh, spin-polarised): 16 s on 16 vCPUs (AMD EPYC).", "r²SCAN single point with independent-particle optics, 2 runs (4 atoms, 9×9×9 k-mesh, spin-polarised): 22 s (1 k-point for the optics, 21 empty bands) and 67 s (28 empty bands, k·p interpolation between the k-points) on 4 vCPUs (AMD EPYC).", "Together these used 17 vCPU-minutes."]}}